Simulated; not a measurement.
{"formula": "K2Rh2NpS6", "space_group": "C2/m", "property": "magnetic ordering temperature, exchange couplings and magnons", "method": {"name": "r²SCAN fit to collinear orders' energies, with a classical Monte Carlo", "program": "The DFT code and UppASD 6.0.2", "known_error": "Our tests had too few crystals with such spins to give its error."}, "notes": ["These values belong to the calculated collinear order, which may well not be the real one, and another order would have others.", "The Curie–Weiss temperature is much rougher than an ordering temperature, and can have the wrong sign where couplings compete.", "With the same couplings, quantum spins S would have mean-field and Curie–Weiss temperatures (S + 1)/S times as large as these classical ones.", "The remaining notes are on the crystal's structure and ground state.", "A partly filled 5f shell has several states in r²SCAN, and a calculation can end in one that is up to 0.1 eV per atom above the lowest, with another gap and another ranking of the magnetic orders.", "The ground state's moments on neptunium are the spins alone, without the orbital moments that spin–orbit coupling brings. The real moments on neptunium, and their order, may be quite different, or they may vanish.", "r²SCAN puts the filled 5f levels of neptunium too high and the empty ones too low, so the real gap may be much wider than r²SCAN's.", "With spin–orbit coupling a gap in r²SCAN is usually too narrow, so it needn't be nearer the real one than the gap without.", "r²SCAN can choose the wrong magnetic order, or give one to a crystal that really has none."], "caution": "Some of these results are doubtful; see the notes after them.", "values": {"neel_temperature_K": null}, "structure": {"cell": {"a": 6.135, "b": 10.85, "c": 7.836, "beta": 104.03}, "sites": [["K", "4g", 0, 0.1583, 0], ["Rh", "4h", 0, 0.3338, 0.5], ["Np", "2c", 0, 0, 0.5], ["S", "4i", 0.3132, 0, 0.3134], ["S", "8j", 0.2387, 0.1841, 0.6834]], "relaxed_in": "r²SCAN", "starting_structure": "a calculated one from the Alexandria database"}, "ground_state": {"method": "r²SCAN", "program": "dft", "energy_above_hull_meV_per_atom": 19, "magnetic_order": "antiferromagnetic"}, "notes_on_the_results": {"notes": ["Because of the f moments of Np, none of the figures below is given as a value.", "The couplings are from the energies of collinear orders, with the relaxed crystal held. 10 runs were made, in cells of up to 22 atoms, of which 1 is left out, for moments that changed their sizes or directions. The k-meshes have 20 to 24 points.", "They are fitted to E = −Σ J e·e over pairs of unit vectors, so a positive J favours parallel spins. There are 4 couplings, out to 8.7 Å, which take in those of longer bonds. They have as many terms as there are energies, so nothing tests the fit. The spins are Np 3.0 μB, by the orders' net moments. Spin–orbit coupling is left out, and the functional describes the f moments of Np badly, so what follows may be far from the truth.", "The chief couplings in meV, each with the first atom's number of such neighbours and how their spins lie: Np–Np +15.8 (2 at 6.14 Å, parallel), −1.0 (4 at 6.23 Å, opposed), +17.5 (2 at 7.84 Å, parallel), −17.4 (2 at 8.70 Å, parallel).", "All of one atom's couplings add up to: Np +35.8 meV. In such a sum each counts as positive where it favours this order. In the model, parallel spins lie 4.0 meV per spin above this order, with the structure held.", "Cooled in UppASD, the model ends in a spiral or canted state, 9.2 meV per spin below this order. That gain is 34.0% of the cooled state's energy. In that state the Np–Np pairs at 6.14 Å that are parallel in this order have a mean cosine of +0.45, and the Np–Np pairs at 8.70 Å that are parallel in this order have a mean cosine of −0.48.", "In a classical Monte Carlo (UppASD) the cooled state orders at 92 K, against 210 K in mean field. That state isn't the collinear order that was calculated. The Curie–Weiss temperature is +108 K for these classical spins."]}, "run_times": {"this_property": ["r²SCAN single point, 2 runs (22 atoms, 20 k-points, spin-polarised): 91 s to 1.9 min each on 4 vCPUs (Intel Xeon).", "r²SCAN single point, 8 runs (22 atoms, 24 k-points, spin-polarised): 34 s to 3.9 min each on 16 vCPUs, summing to 12 min.", "UppASD, classical Heisenberg Monte Carlo temperature scan with the model's ground state (2 spins and 10 couplings per cell, supercells of some thousands of spins): 26 s on 16 vCPUs (Intel Xeon).", "Together these used 3.6 vCPU-hours."]}}